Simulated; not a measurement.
{"formula": "Au3BiSb", "space_group": "P-1", "property": "Mössbauer parameters", "of": {"nucleus": "121Sb"}, "method": {"name": "r²SCAN", "program": "dft", "known_error": "In our tests its isomer shifts missed 16 measured ones by 0.5 mm/s on average, and its quadrupole couplings missed 83 measured ones of various elements, three of them Sb's, by 10% in the median."}, "notes": ["The parameters are for atoms at rest. Velocities are for the γ ray of 37.13 keV. The coupling is eQVzz, for the ground level's tabulated quadrupole moment Q of −543 mb (Stone, IAEA, INDC(NDS)-0833, 2021). A site's number counts its element's sites in the structure's order.", "The isomer shift is against InSb, from the density at the nucleus by a straight line that is fitted to the measured shifts of 16 sites. In our tests that line put InSb itself at +0.47 mm/s, and not at zero. How well it ranks similar crystals hasn't been tested.", "Spin–orbit coupling is left out, which can move the gradients at and beside Au, Bi and Sb. In our tests it moved some heavy elements' by next to nothing, and Bi's in Bi₂Se₃ by over half."], "structure": {"cell": {"a": 5.927, "b": 6.325, "c": 7.325, "alpha": 76.96, "beta": 64.43, "gamma": 66.18}, "sites": [["Au", "2i", 0.289, 0.6287, 0.2088], ["Au", "2i", 0.2983, 0.2041, 0.099], ["Au", "2i", 0.4392, 0.8193, 0.6441], ["Bi", "2i", 0.2188, 0.4293, 0.7165], ["Sb", "1a", 0, 0, 0], ["Sb", "1b", 0, 0, 0.5]], "relaxed_in": "r²SCAN", "starting_structure": "a calculated one from the Alexandria database"}, "values": {"sites": {"Sb1": {"isomer_shift_mm_per_s": -2.76, "quadrupole_coupling_mm_per_s": -5.26, "Vzz_1e21_V_per_m2": 12.0, "asymmetry": 0.62, "Vzz_axis": "at 86° to its shortest bond (to Au)"}, "Sb2": {"isomer_shift_mm_per_s": -3.88, "quadrupole_coupling_mm_per_s": -3.78, "Vzz_1e21_V_per_m2": 8.62, "asymmetry": 0.67, "Vzz_axis": "at 45° to its shortest bond (to Au)"}}, "mean_isomer_shift_mm_per_s": -3.32}, "ground_state": {"method": "r²SCAN", "program": "dft", "energy_above_hull_meV_per_atom": 99, "magnetic_order": "none"}, "notes_on_the_results": {"notes": ["By Löwdin's projections, Sb1's valence shell holds 1.86 s and 3.41 p electrons, of which the p orbital along the axis of Vzz holds 1.09 electrons, and the two across it 1.16 each on average; Sb2's valence shell holds 1.92 s and 3.37 p electrons, of which the p orbital along the axis of Vzz holds 1.04 electrons, and the two across it 1.16 each on average. These counts move charge from anions to cations, so they compare only between sites with like neighbours, and to about 0.03 electron. In our tests an imbalance of under 0.2 electron followed the gradient poorly. In a few test crystals an s electron was worth about −19 mm/s of shift, and a p electron +1."]}, "run_times": {"this_property": ["r²SCAN single point with electric field gradients, 2 runs (10 atoms): 64 s (880 k-points) and 2.4 min (1,848 k-points) on 16 vCPUs (Intel Xeon).", "r²SCAN single point (10 atoms, 432 k-points): 59 s on 16 vCPUs (Intel Xeon).", "Together these used 71 vCPU-minutes."]}}